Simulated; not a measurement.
{"formula": "Y6ZnS4", "space_group": "Cmcm", "property": "plasma frequency and Fermi velocity", "method": {"name": "r²SCAN", "program": "The DFT code and BoltzTraP2 26.3.1", "known_error": "In our tests on 28 metals, its plasma frequencies missed the measured ones by 13% in the median and were mostly too high, most of all in the magnets Fe and FeSn, at 1.7 and 2.6 times the measured."}, "notes": ["BoltzTraP2 interpolated the bands from 603 irreducible k-points. The sums over the Fermi surface are at 300 K, without spin–orbit coupling. The plasma frequency is Drude's, unscreened. All electrons are taken to have one mean free path λ, which isn't calculated. Correlations that make electrons heavier are left out."], "structure": {"cell": {"a": 3.911, "b": 12.909, "c": 20.039}, "sites": [["Y", "4a", 0, 0, 0], ["Y", "4c", 0, 0.1654, 0.25], ["Y", "8f", 0, 0.2726, 0.5863], ["Y", "8f", 0, 0.4543, 0.1627], ["Zn", "4c", 0, 0.8387, 0.25], ["S", "8f", 0, 0.0905, 0.1225], ["S", "8f", 0, 0.3617, 0.0396]], "relaxed_in": "r²SCAN", "starting_structure": "a calculated one from the Alexandria database"}, "values": {"plasma_frequency_eV": 2.56, "rms_fermi_velocity_1e5_m_per_s": 3.27, "resistivity_times_mean_free_path_1e-16_ohm_m2": 26.6, "lowest_plasma_frequency_eV": 2.21, "highest_plasma_frequency_eV": 2.76, "resistivity_times_mean_free_path_along_best_axis_1e-16_ohm_m2": 23.8, "resistivity_times_mean_free_path_along_worst_axis_1e-16_ohm_m2": 30.2}, "ground_state": {"method": "r²SCAN", "program": "dft", "energy_above_hull_meV_per_atom": 0, "magnetic_order": "none"}, "notes_on_the_results": {"notes": ["The plasma frequency is 2.76 eV along b, 2.67 along a and 2.21 along c, with a root mean square of 2.56. On their own k-mesh, these sums have 0.54 states per eV and atom at the Fermi level.", "The resistivity times λ is 23.8 × 10⁻¹⁶ Ω m² along a, 26.6 along b and 30.2 along c, with a harmonic mean of 26.6."]}, "run_times": {"this_property": ["r²SCAN single point with band energies, 7 runs (22 atoms, 80 k-points): from 18 s (bands at 44 k-points) to 74 s (bands at 603 k-points) on 16 vCPUs (AMD EPYC), summing to 5.1 min.", "BoltzTraP2, band interpolation and Boltzmann transport, 4 runs (22 atoms): from 3 s (9 bands, 44 irreducible k-points) to 5 s (10 bands, 603 irreducible k-points) on 4 vCPUs (AMD EPYC), summing to 15 s.", "Together these used 82 vCPU-minutes."]}}